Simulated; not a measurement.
{"formula": "SrNb2O6", "space_group": "P-31m", "property": "band gap", "method": {"name": "HSE06, without phonons or spin–orbit coupling, but for the values that name the coupling", "program": "dft"}, "structure": {"cell": {"a": 5.314, "c": 5.299}, "sites": [["Sr", "1a", 0, 0, 0], ["Nb", "2d", "1/3", "2/3", 0.5], ["O", "6k", 0.3817, 0, 0.293]], "relaxed_in": "r²SCAN", "starting_structure": "a calculated one from the Alexandria database"}, "values": {"band_gap_eV": 5.29, "gap_type": "indirect, but nearly direct", "valence_top_at": "Γ", "conduction_bottom_at": "M", "least_direct_gap_eV": 5.31, "least_direct_gap_at": "M", "band_gap_with_spin_orbit_eV": 5.28}, "measured": ["Measured on SrNb2O6 (P21/c): band gap 4.18 eV (powder, UV-vis diffuse reflectance absorption edge)."], "ground_state": {"method": "r²SCAN", "program": "dft", "energy_above_hull_meV_per_atom": 34, "band_gap_eV": 4.22, "magnetic_order": "none"}, "notes_on_the_results": {"notes": ["The gap with spin–orbit coupling is HSE06's, less the 0.01 eV that the coupling takes from the gap in r²SCAN on this structure.", "The remaining notes are on the crystal's structure and ground state.", "The crystal lies 34 meV per atom above another structure of this formula, a measured one (COD 1530911) in space group P2_1/c."], "on_the_method": {"known_error": "In our tests on 35 oxides of early transition metals to which it gave over 4 eV, HSE06's gap was always wider than the measured one, mostly an edge of absorption, by 1.0 eV on average."}}, "run_times": {"this_property": ["HSE06 single point with band energies (9 atoms, 4×4×4 k-mesh, bands at 2 k-points): 10 s on 16 vCPUs (AMD EPYC).", "r²SCAN+SOC single point with band energies (9 atoms, 81 k-points, with a search for the band edges over many further k-points): 6 s on 16 vCPUs (AMD EPYC).", "Together these used 4.3 vCPU-minutes.", "Of these, the runs added for a study of the band edges with spin–orbit coupling (methods run: r²SCAN+SOC) used 96 vCPU-seconds.", "A calculation may also rest on runs that weren't added for it."]}}